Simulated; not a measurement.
{"film": "amorphous In–Zn oxide (In:Zn = 1:1)", "defect": "one added F", "series": "Added F atoms in amorphous In–Zn oxide (In:Zn = 1:1), from site to site", "method": "Plane-wave PAW DFT in our DFT code, at the one k-point (¼, ¼, ¼) and at the film's own fixed lattice. r²SCAN found the structures, with the middle of a smooth cutoff at 330 eV in the searches and then at 540 eV. HSE06, DD-PBE0 and HISS are single points at those structures, at 510 eV. DD-PBE0 has 1/ε∞ = 0.248 of exact exchange, by the film's calculated ε∞, and HISS is a double range-separated hybrid. An even number of electrons was relaxed without spin, and then tested for a lower magnetic state in r²SCAN, but not in the hybrids. \"HSE06, relaxed\" is no single point, but has each structure converged again in HSE06. At each charge DFT relaxed starting structures about the site. Where a first round of those gave a form of the wanted sort, with an even number of electrons, a learned potential proposed more. The lowest form of that sort was taken, which needn't be the lowest in the cell. Where hops were searched, it then settled, step by step, into any lower minimum that it reaches with its charge kept, either over less than 0.2 eV or, if that minimum is no hop away, by a way no higher than its lowest hop. The film wasn't annealed about it. Only the ion F⁻ was searched, between the film's atoms or in the place of an O that it pushes out. The first starts lay within about 3.5 Å of the chosen O, and were followed wherever they relaxed to. A formation energy has the Fermi level at the same method's conduction edge, counts F from ½F₂ at rest, and has Kumagai and Oba's correction for a charge's images. The edges are from a 2×2×2 mesh through Γ. Electrons that spread over more than a quarter of the atoms are the band's, and give no value. Atoms' charges and spins, lengths and harmonic wavenumbers are r²SCAN's, the last with all but the defect's own atoms held. A free energy adds the ideal gases, those atoms' modes and an O₂'s spin states, less the chosen O's three modes for each O of the film that those atoms include or replace, and no other change in the film's vibrations or edges. To see whether the glass itself had relaxed, each of r²SCAN's forms was undone and relaxed, which can miss a gain. A form one hop away wasn't, and may include one. It's the end of a hop that was recorded, and others may end lower. In, Ga and Zn count as bonded to O, F or N within 2.65, 2.35 and 2.5 Å, and to Cl within 0.35 more. Two anions are bonded within 2.1 Å, or 2.3 with Cl. A metal's count of O leaves out an added O₂. Its bond to O is broken or made if it passes that length by 0.15 Å on both sides. Coordinates are in Å from the middle of the defect's anions, or from the O that has most of a lone hole, as are a form's distances to the chosen site and to other forms. The film's change leaves out any atom that is added or taken out, with its bonds.", "film's_making": "The film is modelled by 7 cubic, periodic and stoichiometric cells of 162 atoms, with no surface and no hydrogen of their own. A learned potential cooled each from a melt, at 10 K/ps from 1,900 to 700 K, at no pressure. 5 more of this film's cells were dropped for beginning to crystallise. r²SCAN relaxed the cells to zero pressure, though a cube keeps a shear stress of about 1 GPa, and aged them: it put a vacancy (neutral, and +2) or a proton at each O, or a hydride beside each metal atom, relaxed, undid that and relaxed again, and kept any form that was over 0.04 eV lower with no O–O or metal–metal bond. A wider search can still find lower ones. A sputtered or ALD film isn't made so, and its structure may differ.", "known_errors": "At 30 sites of ten such defects in three compositions, r²SCAN's search was repeated with up to twice the starts and other random shakes. Of their 55 forms, 51 kept their energy within 0.05 eV. The other four differed by 0.3 to 0.5 eV (20 to 35% of r²SCAN's mean gap), two each way, so a search can miss a lower form. In cells four times as large, relaxed again in r²SCAN at the lower cutoff and with no new search, 55 formation energies moved by 0.13 eV, and 39 levels by 0.12 (root mean squares; both about 9% of that gap). Those of charged added O, of two holes and of two trapped electrons moved by up to 0.5. At the same structures, 16 r²SCAN levels differed in VASP by 0.04 eV, and 47 formation energies by 0.08 (root mean squares; 3 and 6% of that gap).", "lab_check": "No energy or level of this defect in an amorphous film was compared with a measurement, so those and their trends with composition are unchecked. In crystals, the enthalpies of making ZnF₂ and GaF₃ from their metals' oxides and F₂, with O₂ given off, were compared with measured ones, at 298 K and with r²SCAN's harmonic modes. HSE06's were 2.5% off (0.05 eV for each F; a root mean square), within our bar of 0.2 eV, r²SCAN's and DD-PBE0's 3%, and HISS's 6%. HSE06's gap of amorphous InGaZnO₄ is 21% under measured ones, and DD-PBE0's and HISS's are 8 to 9% over.", "cell": {"atoms": "In36 Zn36 O90", "side_Å": 12.78, "film's_density_g/cm³": 6.32}, "site": "cell 6, site 82, an O that was chosen at random, apart from its cell's others", "cell's_gap_eV": {"r²SCAN": 0.87, "HSE06": 1.94, "DD-PBE0": 2.61, "HISS": 2.83, "HSE06, relaxed": 2.01}, "calculated_static_permittivity_in_the_correction": 14.6, "charges": [{"charge": "−1", "starting_structures": "45", "it_is": "a fluoride ion", "its_anions": [{"atom": "F", "its_metals_(and_how_many_O_each_has)": "Zn at 2.04 Å (4 O), In at 2.10 Å (5 O), Zn at 2.11 Å (4 O)", "Bader_charge_e": -0.8}], "from_the_chosen_site_Å": 2.81, "film's_change": {"furthest_move": "O by 0.18 Å"}, "atoms_within_3.5_Å_xyz": "F 0.00 0.00 0.00; Zn 0.59 -1.00 1.67; In 1.12 1.66 -0.65; Zn -1.67 -1.27 -0.17; O 1.57 0.11 -2.17; O -2.62 0.42 -0.40; O -1.31 -1.45 1.85; O 1.64 -2.15 0.55; O -0.58 -2.12 -1.77; O 0.23 2.79 0.91; O 1.15 0.47 2.77; O 2.87 0.94 0.47; O -0.47 2.36 -1.89; In 2.95 -0.91 -0.64; In -2.09 1.03 -2.32; Zn 0.31 -1.01 -3.15", "its_own_atoms'_wavenumbers_cm⁻¹": [443, 299, 198], "formation_energy_eV": {"r²SCAN": -3.24, "HSE06": -3.19, "DD-PBE0": -3.5, "HISS": -3.88, "HSE06, relaxed": -3.22}, "of_which_the_images'_correction_in_r²SCAN_eV": 0.1, "to_add_for_a_free_energy_eV": {"against": "1 bar of F₂", "100 °C": 0.33, "250 °C": 0.46}}], "note_on_the_runs": "A run of rough relaxations has up to four, with the time of all and the steps of the longest.", "run_times": ["rough r²SCAN relaxations of a search, in our DFT code, 13 runs (162 to 163 atoms): 73 to 1,850 s each on 4 vCPUs (AMD EPYC, Intel Xeon).", "relaxations with a learned potential, and not DFT (163 atoms): 7 s on one shared H100.", "r²SCAN relaxation and single point, in our DFT code, 2 runs (162 to 163 atoms): 156 to 282 s each on 8 vCPUs (AMD EPYC).", "single points in HSE06, DD-PBE0, HISS, with the search for lower states, in our DFT code (163 atoms): 52 s on one H100.", "HSE06 relaxation and single point, in our DFT code (163 atoms): 23 s on one H100.", "r²SCAN force constants by finite differences, in our DFT code, 2 runs (162 to 163 atoms): 185 to 191 s each on 8 vCPUs (AMD EPYC).", "the molecule F₂ in each method, with its modes, in our DFT code (2 atoms): 193 s on 8 vCPUs (Intel Xeon).", "rough r²SCAN relaxations of a search, in our DFT code (162 atoms): 49 s on 8 vCPUs (AMD EPYC).", "single points in HSE06, DD-PBE0, HISS, with the search for lower states, in our DFT code (162 atoms): 38 s on one H200.", "HSE06 relaxation and single point, in our DFT code (162 atoms): 18 s on one H200.", "single points in r²SCAN, HSE06, DD-PBE0, HISS, with the search for lower states, in our DFT code (162 atoms): 113 s on one H200.", "single points in HSE06, with the search for lower states, in our DFT code (162 atoms): 34 s on one H200."]}